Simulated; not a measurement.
{"formula": "Mg2CdZnSe4", "space_group": "I-42m", "property": "point defect", "of": {"defect": "Se vacancy"}, "method": {"name": "r²SCAN+rVV10 supercell at one k-point, searched from several starting structures in PBEsol, corrected for its size, and set against HSE06's band edges", "program": "VASP 6.6.1, with our DFT code for the band edges and the permittivity, and pydefect 0.10.1 for the correction", "known_error": "Seven anion vacancies' levels were 0.6 eV from measured ones on average; formation energies were 0.5 eV off for Schottky and Frenkel pairs, nearly all in halides, and a like calculation of neutral oxygen vacancies was 0.8 eV off."}, "notes": ["Charges from +2 to −2 were calculated, in a supercell of 48 atoms whose images lie 11.0 Å apart. There, at one mean-value k-point, away from Γ, VASP relaxed 13 defect structures with PBEsol, and then, with r²SCAN+rVV10, the best at each charge that the defect held. A relaxation stops, often at its first step in the second functional, once it is predicted to gain under 4 meV more in the first or 8 meV in the second, and that gain is counted. One that runs out of steps may have up to 50 meV left. The size correction (after Kumagai and Oba) uses a static permittivity of 7.9 to 8.1 by axis.", "The remaining notes are on the crystal's structure and ground state.", "The gap in r²SCAN+rVV10 is typically 20 to 30% too narrow, by our tests."], "caution": "Some of these results are doubtful; see the notes after them.", "structure": {"cell": {"a": 5.918, "c": 11.706}, "sites": [["Mg", "4d", 0, 0.5, 0.25], ["Cd", "2a", 0, 0, 0], ["Zn", "2b", 0, 0, 0.5], ["Se", "8i", 0.2359, 0.2359, 0.3755]], "relaxed_in": "r²SCAN+rVV10", "starting_structure": "a calculated one from the Alexandria database"}, "values": {"host_band_gap_eV": 2.71, "stable_charges": [2, 0], "transition_levels": [{"charges": "+2/0", "above_valence_band_eV": 1.37, "below_conduction_band_eV": 1.34}], "formation_energy_with_fermi_level_at_valence_band_top_eV": {"+2": -0.52, "+1": 1.1, "0": 2.22, "-1": 5.15, "-2": 8.19}, "formation_energy_with_fermi_level_in_mid_gap_eV": 2.19, "growth_for_these_energies": {"favours_the_defect": "most", "chemical_potentials_from_elements_at_0_K_eV": {"Se": -1.45}, "in_equilibrium_with": ["the phases into which the crystal would decompose, in its place", "elemental Cd", "solid CdSe from the Materials Project"]}, "opposite_growth": {"chemical_potentials_from_elements_at_0_K_eV": {"Se": -0.07}, "in_equilibrium_with": ["the phases into which the crystal would decompose, in its place", "solid MgSe from the Materials Project", "solid MgSe₂ from the Materials Project"], "adds_to_formation_energy_eV": 1.39}, "capture_of_a_carrier": {"charge_before": 1, "captures": "electron", "zero_phonon_line_eV": 1.59, "relaxation_energy_eV": 1.0, "mean_phonon_energy_meV": 15, "huang_rhys_factor": 65.4, "classical_barrier_to_nonradiative_capture_eV": 0.09, "emission_peak_if_radiative_eV": 0.59, "emission_width_at_300_K_eV": 0.54}}, "ground_state": {"method": "r²SCAN+rVV10", "program": "our DFT code", "energy_above_hull_meV_per_atom": 20, "magnetic_order": "none"}, "notes_on_the_results": {"notes": ["Aligned by the mean electrostatic potential, HSE06's valence-band top lies 0.32 eV below r²SCAN+rVV10's, and its conduction-band bottom 0.17 eV above r²SCAN+rVV10's, whose gap is 2.22 eV with the supercell's settings. Unless it is said below, a deep level stays put while those edges move, so its depth changes by that edge's shift.", "The level (+2/0) takes more than one electron at once (negative U), and there the charge +1 lies 0.25 eV higher. No negative state was found to be stable in the gap (though the crossing (0/−1) lies only 0.21 eV inside the conduction band).", "At a charge of +2, its nearest Zn (at first 2.45 Å away) moves about 0.6 Å outwards, its 2 nearest Mg (at first 2.56 Å away) move about 0.6 Å outwards, and its nearest Cd (at first 2.65 Å away) moves about 0.65 Å outwards. At a charge of 0, its nearest Zn (at first 2.45 Å away) moves about 0.45 Å outwards, its 2 nearest Mg (at first 2.56 Å away) move about 0.25 Å inwards, and its nearest Cd (at first 2.65 Å away) moves about 0.95 Å inwards.", "At a charge of −2 it or the atoms near it can rearrange, but the best such structure that was found misses being stable by 0.53 eV where it comes nearest: its nearest Zn (at first 2.45 Å away) moves about 0.55 Å inwards, its 2 nearest Mg (at first 2.56 Å away) move about 0.5 Å inwards, and its nearest Cd (at first 2.65 Å away) moves about 0.65 Å inwards.", "These energies put the crystal 20 meV per atom above its competing phases of other formulas, which is within the functional's error, so it is taken as level with them, which narrows the chemical potentials' range or fixes them.", "At a charge of +1 the defect can capture an electron from the conduction-band bottom, which frees 1.59 eV. The atoms then move, by 7.7 amu^½ Å in mass-weighted distance, and give 1.00 eV to phonons, so the emission peaks at 0.59 eV. Of that relaxation, 0.12 eV is the correction for the cell's size, mostly for the ions' polarisation beyond it. The motion and its forces are only those within the cell. By the forces that set off that motion, the phonons' mean energy is 15 meV, and so the Huang–Rhys factor is 65. That makes the band 0.29 eV wide at half its height in the cold, and 0.54 eV at 300 K. The two states' parabolas cross 0.09 eV up, which is the classical barrier to capture without light. Any error in HSE06's gap passes into these energies. This capture is at the level (+1/0), 1.13 eV above the valence-band top and 1.59 eV below the conduction-band bottom. That isn't among the levels above, since the state at a charge of +1 misses being stable by 0.25 eV where it comes nearest. In that state, with one unpaired electron and 34% of the atoms' spin on one Cd, its nearest Zn (at first 2.45 Å away) moves about 0.55 Å outwards, its 2 nearest Mg (at first 2.56 Å away) move about 0.1 Å outwards, and its nearest Cd (at first 2.65 Å away) moves about 0.3 Å inwards. Stiff modes rule the phonons' mean energy, so the Huang–Rhys factor is a lower bound. In our tests in GaN, this method's emission peaks were 0.15 to 0.9 eV too low.", "With the Fermi level less than 0.26 eV above the valence-band top its energy is below zero, so it would form until it had pushed the Fermi level back.", "HSE06 often makes so wide a gap too narrow, by a few tenths of an eV or, in the widest, by over 2 eV, so levels may lie further from one edge or both than is given, and one just inside the true gap may be missed. The edges' error also passes into the formation energies of charged states, and of those with a shallow or localised carrier."]}, "run_times": {"this_property": ["Our DFT code, r²SCAN single point, 2 runs (8 atoms): 6 s (75 k-points) and 11 s (200 k-points) on 4 vCPUs.", "Our DFT code, r²SCAN single point with band energies, 3 runs (8 atoms): from 5 s (75 k-points, bands at 3 k-points) to 17 s (75 k-points, bands at 49 k-points) on 4 vCPUs, summing to 30 s.", "Our DFT code, HSE06 single point (8 atoms, 75 k-points): 55 s on 16 vCPUs (AMD EPYC).", "Our DFT code, r²SCAN DFPT Γ-point phonons, permittivity and Born charges with their ground state (8 atoms, 75 k-points, further k-points of its own for the field's response): 23 s on 16 vCPUs (AMD EPYC).", "pydefect, finite-size charge corrections, 15 runs: 2 to 3 s each on 4 vCPUs, summing to 34 s.", "Its runs, timed or not, include those on the perfect crystal, and any on an element, but not those behind its hull of competing phases."]}}